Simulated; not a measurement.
{"formula": "TlSrTaS4", "space_group": "P2_1/m", "property": "orbital make-up of the electronic states", "method": {"name": "r²SCAN+rVV10, with Löwdin's projections of the states", "program": "our DFT code", "known_error": "In our tests on 61 crystals, our DFT code and VASP agreed within 0.05 eV on a centre and 1 point on a share nine times in ten, but another choice of orbitals often changes a share by 10 to 60% of itself, and typically moves a centre by 0.1 eV, or by 0.3 for an early metal's d and 0.7 for a metal's p."}, "notes": ["Our DFT code projects the states on free atoms' orbitals, made orthogonal by Löwdin's method, and our own script averages over energy, so counts and shares are approximate.", "A shell's centre is the mean energy of the middle 80% of its filled states, over all its element's atoms, and its marks are the means around their 10% and 90% points. Its count includes its share of the bonds, so a formally empty shell has one too.", "Energies are from the valence-band top, and states are counted down to −17 eV. A shell may have gaps between its marks, so its centre is a mean and needn't be a level. Weight in a distant band can pull a mark far out, and the centre too.", "The shares of the highest filled and the lowest empty state are means over any states that are degenerate with them. Those within 0.3 eV can differ, since a flatter band nearby can outweigh that state.", "The rest of the states lies in shells that aren't named, such as most elements' outer s, or in no orbital, as between the atoms. Most metals' empty p shells aren't projected on, so their neighbours' counts and shares take in part of that weight.", "The empty d shell of Sr is projected on for the shares, and not for the counts.", "The d shell of Sr is wide enough to take in part of the neighbours' states, so its weight in the filled states can be too high.", "These states are calculated without spin–orbit coupling, which would split Ta 5d and Tl 6p.", "The remaining notes are on the crystal's structure and ground state.", "The gap in r²SCAN+rVV10 is typically 20 to 30% too narrow, by our tests."], "structure": {"cell": {"a": 7.011, "b": 6.821, "c": 8.623, "beta": 107.68}, "sites": [["Tl", "2e", 0.229, 0.25, 0.4345], ["Sr", "2e", 0.2655, 0.25, 0.943], ["Ta", "2e", 0.7137, 0.25, 0.8088], ["S", "2e", 0.9051, 0.25, 0.073], ["S", "2e", 0.9081, 0.25, 0.6412], ["S", "4f", 0.4987, 0.0093, 0.2361]], "relaxed_in": "r²SCAN+rVV10", "starting_structure": "a calculated one from the Alexandria database"}, "values": {"filled_shells": {"Tl 6s": {"electrons_per_atom": 2.0, "centre_eV": -3.5, "lower_mark_eV": -4.7, "upper_mark_eV": -0.7}, "Tl 6p": {"electrons_per_atom": 0.8, "centre_eV": null, "lower_mark_eV": null, "upper_mark_eV": -1.1}, "Ta 5d": {"electrons_per_atom": 3.7, "centre_eV": null, "lower_mark_eV": null, "upper_mark_eV": -1.4}, "S 3p": {"electrons_per_atom": 4.7, "centre_eV": -1.62, "lower_mark_eV": -3.1, "upper_mark_eV": -0.4}}, "shares_within_0.3_eV_of_the_valence_band_top_percent": {"S 3p": 92, "Sr 4d": 2, "Tl 6s": 2, "Ta 5d": 1, "Tl 6p": 1, "the rest": 2}, "shares_within_0.3_eV_of_the_conduction_band_bottom_percent": {"Ta 5d": 53, "S 3p": 18, "Tl 6p": 10, "Sr 4d": 9, "the rest": 10}, "shares_of_the_highest_filled_state_percent": {"S 3p": 97, "Sr 4d": 1, "the rest": 1}, "shares_of_the_lowest_empty_state_percent": {"Ta 5d": 59, "S 3p": 15, "Sr 4d": 10, "Tl 6p": 6, "the rest": 9}}, "ground_state": {"method": "r²SCAN+rVV10", "program": "our DFT code", "energy_above_hull_meV_per_atom": 24, "magnetic_order": "none"}, "notes_on_the_results": {"notes": ["Part of Tl 6p lies far down, among the s bands, which pull its lower mark down to −11.6 eV, and can pull its centre too, which comes out at −4.00 eV, so neither is given as a value.", "Part of Ta 5d lies far down, among the s bands, which pull its lower mark down to −8.8 eV, and can pull its centre too, which comes out at −2.67 eV, so neither is given as a value."]}, "run_times": {"this_property": ["Our DFT code, r²SCAN+rVV10 single point with density of states, 2 runs (14 atoms, 48 k-points, 504-point k-mesh for the density of states): 51 to 83 s each on 16 vCPUs (Intel Xeon).", "Of these, the runs added for the analysis of the shells (methods run: r²SCAN+rVV10) used 22 vCPU-minutes.", "Of these, the runs added for the analysis of the band edges (methods run: r²SCAN+rVV10) used 14 vCPU-minutes.", "A calculation may also rest on runs that weren't added for it."]}}